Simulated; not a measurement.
{"material": "amorphous SiO₂/largely crystalline HfO₂ with an oxide layer of 75% Ba and 25% Ga", "family": "dipole layers between amorphous silica and largely crystalline hafnia", "design": {"dopant": "Ba", "codopant": "Ga", "share": 25}, "added_cations_1e14_per_cm2": {"Ba": 5.44, "Ga": 1.81}, "method": "Learned potentials made this structure. NEP89 quenched the two films, and PET-MAD relaxed them, and then, with every mass set to 25 u, melted the middle of the stack at 5000 K, held it at 3200 K for 4.5 ps, cooled it to 1400 K in 9 ps and then to 100 K, and relaxed it. r²SCAN at 500 eV (PAW, Γ point, dipole correction) then relaxed it for up to 12 steps, towards 0.12 eV/Å. Atoms tagged 0 stayed where the potentials put them, and those tagged 2 moved as one body. The undoped stacks' and crystalline oxides' values were calculated beforehand in the DFT code, with the same PAW files. A threshold shift is the vacuum step of a blank, which is the same stack with a layer of HfO₂, less this stack's.", "check_against_measurements": "This method missed its check: for six elements, differences between mean shifts were 0.32 V off, where 0.25 was allowed and predicting no change gives 0.44. That supports a large change's direction, and not its size. The other quantities are unchecked. No measured shift was compared for Ba. No measured shift was compared for Ga.", "limits": "There is no silicon channel, gate metal or fixed charge, and the layer was put at the interface by hand. The potentials have no explicit long-range electrostatics. PET-MAD's energies favour large dipoles more than r²SCAN's do, so it probably exaggerates differences between layers. The slab's free faces can set its gap. The melt's height is fixed by an assumed volume for each oxide, which the added thickness mostly repeats.", "note": "This is one small glass. Its step scatters from glass to glass by 0.6 to 1.2 V, depending on the layer, so only the mean of many is a prediction. A state's shares are as the DFT code divides it among the atoms, and another division would give other shares.", "zero_of_the_shifts": "The blank only adds HfO₂ to HfO₂, which should shift nothing, yet its vacuum step lies 0.26 ± 0.05 V from that of the stack with no layer, for an unknown cause. So the zero of these shifts is unsure by about that much, and those from the blank were mostly more negative than the measured ones.", "threshold_shift_of_all_cells_V": {"mean": -0.986, "standard_error": 0.088, "cells": 128, "mean_from_the_stack_with_no_layer": -0.721}, "r2SCAN": {"vacuum_step_hafnia_less_silica_eV": -0.369, "slab_gap_eV": 4.05, "highest_filled_state_shares": {"O": 0.96, "Si": 0.0, "Hf": 0.04, "Ba": 0.0, "Ga": 0.0}, "lowest_empty_state_shares": {"O": 0.66, "Si": 0.12, "Hf": 0.02, "Ba": 0.2, "Ga": 0.01}, "threshold_shift_V": -1.489, "largest_force_left_eV_per_angstrom": 0.078, "dopants": {"Ba": {"effective_coordination_number": 5.48, "oxygen_bond_angstrom": 2.692, "share_of_its_oxygens_on_Si": 0.7, "share_of_its_oxygens_on_Hf": 0.48}, "Ga": {"effective_coordination_number": 4.32, "oxygen_bond_angstrom": 1.872, "share_of_its_oxygens_on_Si": 0.33, "share_of_its_oxygens_on_Hf": 0.78}}, "Si_O_Si_bridges": 40, "oxygens_on_one_Si": 16, "O_O_bonds": 0}, "structure_from_the_learned_potentials": {"cell_angstrom": [10.5, 10.5, 30.0], "elements": "O O Si O Si O O O O O Si Si O O O O O O O Si O O Si O O O O O Si O O O O Si O Si O Si O O Si O O O Si O O O Si O Si Si Si Si Si O O O O O O O O O Si Si Si Si O Si O Si Hf O O O Hf Hf O O O O O O Hf Hf O O O O O O O O O O O O O O O Hf Hf O O Hf Hf O O Hf Hf O O O Hf O O Hf Hf Hf O Hf O O O O O Hf O O Hf Hf O Hf O O O O Hf Hf O O Hf Hf O O Ba O Ga O O O Ba Ga Ba Ba Ba O O O Ba", "tags": "00010011011110000011101100110101000001010110010010111111110011111000000011221221212122212111122122222211211112222122112211212112221121111212111211111111111111111", "positions_angstrom": [[3.497, 2.172, 6.511], [4.709, 10.22, 8.838], [0.591, 2.062, 8.873], [7.409, 2.542, 9.659], [2.102, 1.363, 6.521], [1.678, 7.81, 5.413], [0.683, 2.428, 13.596], [2.712, 1.444, 14.996], [9.574, 1.588, 8.529], [8.771, 0.381, 10.656], [6.044, 3.377, 9.436], [1.051, 1.393, 14.726], [3.072, 3.739, 12.179], [1.025, 2.388, 5.856], [9.637, 4.157, 6.604], [4.038, 8.484, 6.065], [7.383, 0.137, 8.48], [5.687, 0.768, 6.671], [5.174, 5.258, 12.954], [4.35, 4.582, 11.786], [9.524, 6.228, 10.784], [10.448, 8.305, 9.146], [5.018, 9.576, 10.397], [5.47, 3.766, 10.87], [1.365, 6.654, 7.794], [8.922, 6.267, 8.224], [8.066, 8.26, 10.007], [2.359, 7.781, 10.073], [2.509, 8.99, 6.171], [8.26, 9.0, 12.539], [2.26, 10.498, 5.646], [5.107, 7.941, 10.524], [4.19, 7.248, 8.442], [8.236, 1.189, 9.348], [9.948, 6.637, 5.878], [6.011, 10.142, 7.812], [7.526, 5.428, 6.184], [3.833, 7.091, 9.971], [5.747, 3.474, 6.586], [4.288, 10.137, 16.234], [4.978, 2.168, 7.125], [1.014, 6.999, 17.605], [5.36, 1.89, 15.713], [4.911, 2.234, 8.768], [9.001, 5.64, 6.733], [9.8, 5.589, 16.196], [5.216, 6.1, 6.546], [1.629, 1.094, 8.069], [4.238, 0.883, 15.225], [0.963, 3.523, 8.233], [7.971, 9.532, 11.083], [9.277, 7.199, 9.541], [5.107, 8.964, 16.947], [4.267, 9.278, 13.23], [10.445, 7.107, 16.363], [3.774, 5.675, 10.665], [5.35, 8.169, 13.407], [2.847, 8.889, 13.979], [6.573, 4.87, 8.639], [2.074, 9.091, 7.724], [0.72, 10.32, 14.222], [3.916, 9.766, 11.604], [0.778, 2.23, 10.433], [4.675, 0.287, 13.758], [1.534, 9.058, 14.953], [6.244, 4.941, 7.032], [4.938, 7.596, 7.074], [1.471, 7.997, 8.719], [6.199, 8.6, 7.346], [1.042, 6.544, 6.194], [1.518, 5.007, 5.911], [0.704, 3.779, 6.63], [8.411, 4.825, 17.489], [3.971, 2.772, 20.075], [6.388, 6.664, 22.772], [9.888, 4.141, 22.582], [5.324, 9.201, 20.282], [8.138, 5.548, 23.064], [8.133, 9.428, 24.518], [7.31, 6.44, 18.093], [6.388, 4.139, 22.58], [8.064, 5.448, 20.96], [2.887, 6.663, 22.773], [9.882, 5.224, 18.942], [4.637, 5.549, 23.064], [1.136, 0.301, 23.05], [8.141, 6.989, 24.584], [8.422, 0.065, 20.678], [9.887, 1.42, 22.764], [9.208, 8.133, 16.544], [3.414, 9.594, 19.36], [0.919, 5.453, 20.977], [4.056, 7.743, 17.146], [4.635, 9.428, 24.522], [4.637, 6.988, 24.587], [2.418, 1.397, 18.148], [6.384, 9.392, 22.568], [4.636, 4.175, 24.533], [9.888, 6.666, 22.762], [4.635, 1.733, 24.578], [9.888, 9.394, 22.566], [6.388, 8.138, 24.154], [2.884, 7.65, 18.824], [8.117, 2.718, 20.673], [2.887, 9.389, 22.568], [5.612, 3.098, 17.303], [8.318, 1.277, 18.99], [1.658, 9.499, 16.5], [0.32, 1.584, 16.15], [1.136, 5.549, 23.063], [9.888, 8.136, 24.149], [1.138, 4.175, 24.535], [1.137, 1.732, 24.581], [1.241, 0.298, 20.978], [2.887, 8.138, 24.155], [2.886, 1.415, 22.762], [8.017, 10.453, 17.53], [6.435, 6.184, 20.023], [9.887, 2.882, 24.162], [6.387, 2.881, 24.16], [4.854, 5.013, 20.958], [10.209, 9.567, 20.407], [8.136, 4.174, 24.536], [1.183, 3.074, 20.088], [2.885, 4.139, 22.579], [2.727, 5.637, 19.014], [4.738, 0.509, 20.984], [4.635, 0.299, 23.048], [1.132, 6.987, 24.584], [6.387, 1.416, 22.766], [7.801, 8.498, 18.059], [2.887, 0.965, 20.018], [8.137, 1.732, 24.582], [2.757, 4.377, 20.494], [6.45, 8.427, 16.207], [6.312, 1.826, 18.892], [1.308, 8.107, 20.088], [1.136, 9.427, 24.52], [9.816, 3.9, 20.464], [8.137, 0.302, 23.049], [4.55, 7.378, 20.056], [6.394, 4.322, 19.013], [6.049, 3.101, 20.573], [2.887, 2.881, 24.158], [7.022, 8.123, 20.058], [9.413, 8.072, 19.287], [0.59, 4.42, 11.766], [5.797, 9.43, 18.349], [1.03, 0.443, 17.455], [6.964, 4.142, 16.305], [0.749, 7.614, 14.983], [10.286, 0.299, 18.789], [1.573, 3.868, 17.244], [0.241, 6.729, 19.476], [8.151, 10.029, 14.891], [7.077, 6.67, 12.053], [5.16, 6.036, 15.397], [4.092, 4.158, 16.926], [9.068, 3.029, 18.258], [6.416, 10.1, 10.954], [2.479, 1.369, 11.923]]}, "structure_after_r2SCAN": {"cell_angstrom": [10.5, 10.5, 30.0], "elements": "O O Si O Si O O O O O Si Si O O O O O O O Si O O Si O O O O O Si O O O O Si O Si O Si O O Si O O O Si O O O Si O Si Si Si Si Si O O O O O O O O O Si Si Si Si O Si O Si Hf O O O Hf Hf O O O O O O Hf Hf O O O O O O O O O O O O O O O Hf Hf O O Hf Hf O O Hf Hf O O O Hf O O Hf Hf Hf O Hf O O O O O Hf O O Hf Hf O Hf O O O O Hf Hf O O Hf Hf O O Ba O Ga O O O Ba Ga Ba Ba Ba O O O Ba", "tags": "00010011011110000011101100110101000001010110010010111111110011111000000011221221212122212111122122222211211112222122112211212112221121111212111211111111111111111", "positions_angstrom": [[3.497, 2.172, 6.511], [4.709, 10.22, 8.838], [0.591, 2.062, 8.873], [7.403, 2.536, 9.648], [2.102, 1.363, 6.521], [1.678, 7.81, 5.413], [0.571, 2.889, 13.524], [2.667, 1.906, 14.842], [9.574, 1.588, 8.529], [8.773, 0.393, 10.659], [6.051, 3.39, 9.443], [0.996, 1.922, 14.692], [3.165, 3.64, 12.099], [1.025, 2.388, 5.856], [9.637, 4.157, 6.604], [4.038, 8.484, 6.065], [7.383, 0.137, 8.48], [5.687, 0.768, 6.671], [5.083, 5.419, 12.935], [4.373, 4.601, 11.776], [9.492, 6.267, 10.788], [10.448, 8.305, 9.146], [5.003, 9.629, 10.417], [5.556, 3.853, 10.881], [1.365, 6.654, 7.794], [8.922, 6.267, 8.224], [8.049, 8.281, 10.033], [2.35, 7.784, 10.07], [2.509, 8.99, 6.171], [8.237, 9.077, 12.578], [2.26, 10.498, 5.646], [5.05, 7.992, 10.581], [4.19, 7.248, 8.442], [8.236, 1.189, 9.348], [9.948, 6.637, 5.878], [6.011, 10.142, 7.812], [7.526, 5.428, 6.184], [3.835, 7.103, 9.981], [5.747, 3.474, 6.586], [4.197, 10.719, 16.218], [4.978, 2.168, 7.125], [0.885, 7.569, 17.604], [5.274, 2.455, 15.586], [4.911, 2.234, 8.768], [9.001, 5.64, 6.733], [9.637, 6.179, 16.188], [5.216, 6.1, 6.546], [1.629, 1.094, 8.069], [4.197, 1.386, 15.119], [0.963, 3.523, 8.233], [7.958, 9.559, 11.104], [9.248, 7.225, 9.54], [5.019, 9.533, 16.909], [4.24, 9.613, 13.258], [10.322, 7.672, 16.363], [3.73, 5.664, 10.63], [5.251, 8.443, 13.455], [2.768, 9.378, 13.987], [6.573, 4.87, 8.639], [2.074, 9.091, 7.724], [0.64, 10.822, 14.238], [3.923, 9.952, 11.598], [0.735, 2.272, 10.424], [4.686, 0.637, 13.723], [1.463, 9.577, 14.988], [6.244, 4.941, 7.032], [4.938, 7.596, 7.074], [1.471, 7.997, 8.719], [6.199, 8.6, 7.346], [1.042, 6.544, 6.194], [1.518, 5.007, 5.911], [0.704, 3.779, 6.63], [8.245, 5.404, 17.489], [3.893, 3.404, 20.023], [6.3, 7.312, 22.731], [9.8, 4.789, 22.541], [5.24, 9.841, 20.246], [8.049, 6.197, 23.023], [8.045, 10.076, 24.477], [7.205, 7.072, 18.058], [6.299, 4.788, 22.539], [7.954, 6.072, 20.914], [2.799, 7.311, 22.733], [9.74, 5.831, 18.922], [4.548, 6.198, 23.023], [1.048, 0.949, 23.009], [8.052, 7.637, 24.543], [8.327, 0.687, 20.609], [9.798, 2.068, 22.723], [9.112, 8.734, 16.496], [3.327, 10.229, 19.334], [0.832, 6.1, 20.927], [3.96, 8.325, 17.129], [4.546, 10.077, 24.481], [4.549, 7.636, 24.546], [2.344, 2.013, 18.129], [6.296, 10.04, 22.528], [4.547, 4.823, 24.492], [9.799, 7.314, 22.721], [4.547, 2.381, 24.538], [9.799, 10.043, 22.526], [6.3, 8.786, 24.114], [2.787, 8.278, 18.822], [8.033, 3.338, 20.613], [2.799, 10.038, 22.527], [5.497, 3.63, 17.23], [8.228, 1.875, 18.919], [1.59, 10.043, 16.523], [0.321, 2.172, 16.123], [1.048, 6.197, 23.022], [9.799, 8.785, 24.108], [1.05, 4.823, 24.494], [1.048, 2.38, 24.54], [1.143, 0.934, 20.932], [2.799, 8.786, 24.114], [2.798, 2.064, 22.722], [7.922, 11.057, 17.448], [6.336, 6.818, 19.98], [9.799, 3.53, 24.121], [6.298, 3.53, 24.119], [4.774, 5.642, 20.903], [10.121, 10.191, 20.376], [8.047, 4.823, 24.496], [1.099, 3.716, 20.055], [2.797, 4.787, 22.538], [2.67, 6.264, 18.982], [4.662, 1.157, 20.947], [4.547, 0.948, 23.007], [1.044, 7.636, 24.543], [6.298, 2.064, 22.725], [7.712, 9.109, 18.031], [2.808, 1.595, 20.002], [8.048, 2.381, 24.542], [2.695, 5.006, 20.456], [6.348, 9.0, 16.152], [6.22, 2.421, 18.846], [1.203, 8.736, 20.049], [1.047, 10.076, 24.48], [9.726, 4.517, 20.447], [8.048, 0.951, 23.008], [4.456, 8.022, 20.043], [6.324, 4.93, 18.937], [5.98, 3.732, 20.521], [2.798, 3.53, 24.117], [6.929, 8.748, 20.034], [9.315, 8.691, 19.258], [0.79, 4.597, 11.559], [5.709, 10.017, 18.302], [0.983, 1.023, 17.445], [6.825, 4.731, 16.25], [0.682, 8.138, 15.006], [10.194, 0.895, 18.733], [1.401, 4.47, 17.283], [0.124, 7.337, 19.461], [8.028, 10.514, 14.819], [7.163, 6.718, 12.256], [4.944, 6.545, 15.374], [3.955, 4.66, 16.889], [8.973, 3.617, 18.179], [6.416, 10.137, 10.947], [2.247, 1.323, 11.993]]}, "run_times": ["melt and quench of 2 cells with the learned potential PET-MAD, 64 runs (161 atoms): 2,061 to 5,702 s each on 4 vCPUs (AMD EPYC, Intel Xeon).", "r²SCAN relaxation, 128 runs (161 atoms): 118 to 1,322 s each on 16 vCPUs (AMD EPYC, Intel Xeon).", "HSE06 single point, 4 runs (161 atoms): 533 to 965 s each on 16 vCPUs (AMD EPYC, Intel Xeon)."]}